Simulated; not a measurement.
{"formula": "VNICl3", "space_group": "P-1", "property": "phonon spectrum", "method": {"name": "harmonic phonons by finite displacements in r²SCAN+U+rVV10", "program": "The DFT code for the forces and phonopy 4.13 for the interpolation, with our own scripts for the force constants and sums", "known_error": "In our tests of r²SCAN on insulators without moments, the highest optical frequency at Γ, without any longitudinal shift, was typically 1.3% from the measured one (91 crystals) and the entropy at 298 K 1.2% (62), with nine in ten within about 6 and 4%, but one soft polar mode was 30% too low."}, "notes": ["The force constants are from frozen waves at 8 distinct wavevectors, on a superlattice that is at least 11 Å across.", "The LO–TO splitting is from Born charges and ε∞ found by perturbation theory with r²SCAN+U.", "The optical frequencies at Γ are without the shift of the longitudinal modes.", "The sums over the modes are given whether or not the crystal survives to each temperature, and leave out anharmonicity and thermal expansion.", "An instability between the calculated wavevectors could be missed, as could a weak one to a uniform strain.", "The Debye temperature is that of a Debye spectrum with the same mean frequency, and can lie far from the usual one, which rests on the sound waves.", "The dispersion's lines are in the reciprocal axes of the conventional cell, and run from Γ up to the wave that doubles the primitive cell. A point with * is interpolated, which is least sure for the lowest branches, and can make a real mode imaginary. At ζ = 0 the longitudinal modes have their shift for that direction.", "Wavevectors q are in the reciprocal axes of the conventional cell.", "The values leave out spin–orbit coupling.", "The remaining notes are on the crystal's structure and ground state.", "In our tests on five chlorides and bromides, the gap in r²SCAN with a U was up to 1.5 eV too narrow."], "caution": "Some of these results are doubtful; see the notes after them.", "values": {"has_imaginary_modes": false, "highest_frequency_cm-1": 1063, "optical_frequencies_at_gamma_cm-1": [46, 56, 60, 65, 74, 97, 102, 124, 126, 128, 141, 142, 157, 160, 160, 179, 194, 242, 245, 262, 271, 306, 308, 334, 338, 362, 390, 400, 406, 428, 433, 1052, 1059], "highest_longitudinal_frequency_at_gamma_cm-1": 1063, "frequencies_at_zone_boundary_cm-1": {"q = (0, 0, 1/2)": [19, 36, 43, 44, 46, 52, 60, 77, 97, 101, 116, 130, 134, 142, 145, 157, 159, 159, 182, 194, 238, 243, 262, 270, 310, 316, 336, 338, 360, 394, 406, 407, 434, 438, 1055, 1057], "q = (0, 1/2, 0)": [26, 35, 44, 50, 56, 57, 67, 84, 95, 108, 117, 125, 131, 147, 151, 154, 157, 159, 182, 190, 239, 244, 262, 275, 318, 326, 333, 337, 358, 387, 403, 408, 438, 440, 1050, 1053], "q = (1/2, 0, 1/2)": [29, 31, 34, 47, 59, 60, 75, 80, 105, 107, 119, 122, 130, 132, 141, 152, 160, 167, 175, 194, 242, 243, 271, 276, 309, 315, 334, 340, 372, 384, 397, 417, 426, 442, 1053, 1059], "q = (0, 1/2, 1/2)": [30, 33, 43, 45, 49, 53, 70, 82, 101, 103, 121, 124, 129, 145, 151, 154, 157, 160, 179, 190, 241, 246, 264, 277, 314, 318, 333, 338, 362, 382, 402, 405, 438, 440, 1050, 1052], "q = (1/2, 1/2, 1/2)": [31, 44, 48, 55, 64, 67, 78, 82, 100, 103, 107, 124, 136, 137, 140, 150, 155, 167, 176, 191, 245, 246, 279, 279, 312, 319, 337, 341, 370, 371, 391, 410, 434, 447, 1048, 1054], "q = (1/2, 1/2, 0)": [37, 42, 46, 51, 58, 68, 80, 84, 102, 107, 116, 122, 129, 139, 141, 150, 156, 170, 175, 191, 243, 243, 276, 278, 315, 318, 337, 342, 373, 376, 394, 412, 434, 446, 1049, 1053], "q = (1/2, 0, 0)": [38, 42, 44, 48, 50, 56, 77, 82, 98, 105, 107, 124, 132, 138, 140, 151, 159, 164, 176, 194, 245, 246, 271, 277, 306, 314, 334, 341, 376, 377, 399, 416, 428, 440, 1055, 1057]}, "dispersion_cm-1": {"(ζ, 0, 0)": {"ζ = 0": [0, 0, 0, 46, 56, 60, 65, 74, 97, 102, 126, 127, 128, 142, 145, 157, 160, 161, 180, 194, 242, 245, 271, 272, 308, 312, 338, 344, 362, 392, 406, 414, 433, 436, 1052, 1060], "ζ = 1/4*": [20, 30, 38, 47, 55, 59, 76, 78, 92, 102, 116, 120, 128, 142, 151, 154, 157, 163, 178, 192, 244, 246, 271, 275, 307, 312, 336, 342, 365, 389, 402, 415, 430, 439, 1053, 1059], "ζ = 1/2": [38, 42, 44, 48, 50, 56, 77, 82, 98, 105, 107, 124, 132, 138, 140, 151, 159, 164, 176, 194, 245, 246, 271, 277, 306, 314, 334, 341, 376, 377, 399, 416, 428, 440, 1055, 1057]}, "(0, ζ, 0)": {"ζ = 0": [0, 0, 0, 46, 56, 60, 65, 74, 97, 102, 125, 126, 128, 142, 144, 157, 160, 166, 180, 194, 241, 245, 265, 271, 308, 314, 334, 338, 362, 393, 406, 412, 433, 437, 1052, 1062], "ζ = 1/4*": [14, 24, 40, 50, 54, 62, 67, 72, 98, 102, 120, 125, 131, 143, 148, 157, 160, 164, 181, 191, 240, 244, 263, 273, 312, 319, 333, 339, 360, 391, 403, 411, 437, 438, 1051, 1058], "ζ = 1/2": [26, 35, 44, 50, 56, 57, 67, 84, 95, 108, 117, 125, 131, 147, 151, 154, 157, 159, 182, 190, 239, 244, 262, 275, 318, 326, 333, 337, 358, 387, 403, 408, 438, 440, 1050, 1053]}, "(0, 0, ζ)": {"ζ = 0": [0, 0, 0, 46, 56, 60, 65, 75, 97, 102, 124, 126, 128, 141, 142, 157, 160, 161, 179, 194, 241, 245, 262, 271, 308, 316, 337, 338, 362, 394, 404, 406, 433, 437, 1052, 1060], "ζ = 1/4*": [13, 22, 27, 46, 52, 57, 62, 76, 96, 102, 119, 129, 131, 142, 144, 157, 160, 160, 180, 194, 240, 244, 262, 271, 309, 316, 336, 338, 361, 394, 405, 407, 434, 438, 1053, 1059], "ζ = 1/2": [19, 36, 43, 44, 46, 52, 60, 77, 97, 101, 116, 130, 134, 142, 145, 157, 159, 159, 182, 194, 238, 243, 262, 270, 310, 316, 336, 338, 360, 394, 406, 407, 434, 438, 1055, 1057]}}, "density_of_states": {"bin_width_cm-1": 100, "percent_of_modes": [25, 31, 11, 19, 9, 0, 0, 0, 0, 0, 6]}, "mean_frequency_cm-1": 250, "mean_frequency_by_element_cm-1": {"V": 305, "N": 544, "I": 85, "Cl": 189}, "debye_temperature_of_the_mean_frequency_K": 480, "widest_gap_cm-1": 601, "branch_groups": [{"branches": 19, "range_cm-1": [0, 182], "kinetic_energy_percent": {"Cl": 57, "I": 29, "V": 11}}, {"branches": 1, "range_cm-1": [188, 194], "kinetic_energy_percent": {"Cl": 79}}, {"branches": 2, "range_cm-1": [238, 247], "kinetic_energy_percent": {"Cl": 92}}, {"branches": 2, "range_cm-1": [262, 280], "kinetic_energy_percent": {"Cl": 75, "V": 14}}, {"branches": 4, "range_cm-1": [304, 345], "kinetic_energy_percent": {"Cl": 54, "N": 23, "V": 21}}, {"branches": 4, "range_cm-1": [358, 420], "kinetic_energy_percent": {"V": 43, "N": 32, "Cl": 22}}, {"branches": 2, "range_cm-1": [426, 447], "kinetic_energy_percent": {"N": 62, "V": 29}}, {"branches": 2, "range_cm-1": [1048, 1063], "kinetic_energy_percent": {"N": 85, "V": 14}}], "zero_point_energy_meV_per_atom": 46.5, "vibrational_free_energy_meV_per_atom": {"50 K": 46, "100 K": 41, "200 K": 23, "298 K": -5, "600 K": -131, "1000 K": -355}, "vibrational_entropy_J_per_K_mol_atoms": {"50 K": 5.0, "100 K": 12.0, "200 K": 23.3, "298 K": 31.4, "600 K": 47.3, "1000 K": 59.7}, "isochoric_heat_capacity_J_per_K_mol_atoms": {"50 K": 7.2, "100 K": 13.2, "200 K": 19.1, "298 K": 21.5, "600 K": 23.8, "1000 K": 24.5}, "isochoric_specific_heat_at_298_K_J_per_g_K": 0.432, "mean_on_site_force_constant_N_per_m": {"V": 417, "N": 338, "I": 112, "Cl": 93}, "rms_displacement_along_one_axis_at_298_K_Å": {"V": 0.128, "N": 0.146, "I": 0.159, "Cl": 0.148}, "rms_displacement_along_one_axis_at_0_K_Å": {"V": 0.047, "N": 0.064, "I": 0.049, "Cl": 0.06}, "rms_displacement_by_axis_at_298_K_Å": {"V": {"a": 0.123, "b": 0.122, "c": 0.133}, "N": {"a": 0.153, "b": 0.126, "c": 0.144}, "I": {"a": 0.173, "b": 0.129, "c": 0.154}, "Cl": {"a": 0.145, "b": 0.147, "c": 0.159}}}, "structure": {"cell": {"a": 5.899, "b": 7.602, "c": 8.253, "alpha": 61.32, "beta": 86.58, "gamma": 73.02}, "sites": [["V", "2i", 0.2421, 0.0322, 0.3502], ["N", "2i", 0.1937, 0.9155, 0.2416], ["I", "2i", 0.2071, 0.6922, 0.1813], ["Cl", "2i", 0.1521, 0.7695, 0.6412], ["Cl", "2i", 0.2829, 0.3297, 0.1091], ["Cl", "2i", 0.3629, 0.1565, 0.5751]], "relaxed_in": "r²SCAN+U+rVV10 (U = 1 eV on V)", "starting_structure": "a measured one from the Crystallography Open Database"}, "ground_state": {"method": "r²SCAN+U+rVV10", "program": "dft", "energy_above_hull_meV_per_atom": 368, "magnetic_order": "none"}, "notes_on_the_results": {"notes": ["The zone's boundary is listed only where a wave doubles the cell. The softest mode there has 43% of its kinetic energy on I, 35% on Cl and 17% on V, and moves the atoms mostly along b.", "The displacements are rough, since they rest on long waves that slide layers, chains or molecules past one another."]}, "run_times": {"this_property": ["r²SCAN+U+rVV10 single point, 163 runs: from 13 s (12 atoms, 96 k-points) to 64 s (24 atoms, 48 k-points) on 16 vCPUs (Intel Xeon), summing to 90 min.", "r²SCAN+U DFPT permittivity and Born charges with their ground state (12 atoms, 60 k-points, further k-points of its own for the field's response): 38 s on 16 vCPUs (Intel Xeon).", "phonopy, phonon spectrum and thermal properties from given force constants (12 atoms): 11 s on 4 vCPUs (Intel Xeon).", "phonopy, phonon density of states from given force constants (12 atoms): 5 s on 4 vCPUs (Intel Xeon).", "phonopy, phonon dispersion from given force constants (12 atoms): 1 s on 4 vCPUs (Intel Xeon).", "Together these used 24 vCPU-hours."]}}